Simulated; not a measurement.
{"formula": "YFe2O4", "space_group": "C2/m", "property": "electric field gradients and quadrupole couplings", "method": {"name": "r²SCAN+U (U = 2.5 eV on Fe)", "program": "dft", "known_error": "In our tests on 74 crystals, none a known magnet or with a U, 83 quadrupole couplings lay typically 10% from the measured ones, but small ones can be far off, and in four salts with nearly degenerate d orbitals Fe's Mössbauer splittings were mostly 1.6 to 3 times too large."}, "notes": ["The gradients are for atoms at rest. Vzz is the tensor's principal value of largest size. A coupling is the size of eQVzz/h, for the isotope's tabulated quadrupole moment Q (Stone, IAEA, INDC(NDS)-0833, 2021). A site's number counts its element's sites in the structure's order.", "The gradients are those of the magnetic state, whose order, uneven filling of the orbitals or slight distortion can give a site a gradient or an asymmetry that the structure's symmetry forbids. Where it makes a site's atoms differ, the largest is given. An NQR line leaves out the hyperfine field of that order, which would split it.", "The remaining notes are on the crystal's structure and ground state.", "A real form can lie above another if it is made at high pressure or temperature. DFT can also misrank two forms, as r²SCAN puts rutile above anatase, and hcp Co above bcc.", "r²SCAN+U can choose the wrong magnetic order, or give one to a crystal that really has none.", "With a U, an order of the d orbitals can distort a crystal far more than it really does."], "caution": "Some of these results are doubtful; see the notes after them.", "structure": {"cell": {"a": 6.093, "b": 3.51, "c": 8.499, "beta": 103.59}, "sites": [["Y", "2a", 0, 0, 0], ["Fe", "4i", 0.2144, 0, 0.6389], ["O", "4i", 0.129, 0, 0.3845], ["O", "4i", 0.2923, 0, 0.8749]], "relaxed_in": "r²SCAN+U (U = 2.5 eV on Fe)", "starting_structure": "a calculated one from the Materials Project"}, "values": {"sites": {"Y": {"Vzz_1e21_V_per_m2": 11.9, "asymmetry": 0.0}, "Fe": {"Vzz_1e21_V_per_m2": 4.92, "asymmetry": 0.28}, "O1": {"Vzz_1e21_V_per_m2": -2.87, "asymmetry": 0.41, "Vzz_axis": "towards a neighbouring Fe", "isotope": "17O", "quadrupole_coupling_size_MHz": 1.78, "highest_NQR_line_MHz": 0.517}, "O2": {"Vzz_1e21_V_per_m2": 2.17, "asymmetry": 0.09, "Vzz_axis": "towards a neighbouring Fe", "isotope": "17O", "quadrupole_coupling_size_MHz": 1.34, "highest_NQR_line_MHz": 0.402}}}, "ground_state": {"method": "r²SCAN+U", "program": "dft", "energy_above_hull_meV_per_atom": 62, "magnetic_order": "antiferromagnetic"}, "notes_on_the_results": {"notes": ["By Löwdin's projections, O1's p orbital along the axis of Vzz holds 1.78 electrons, and the two across it 1.73 each on average; O2's p orbital along the axis of Vzz holds 1.68 electrons, and the two across it 1.72 each on average. These counts move charge from anions to cations, so they compare only between sites with like neighbours, and to about 0.03 electron. So small an imbalance says little about the gradient.", "At Y and Fe, a coarser mesh of k-points may change the gradient by up to a quarter, or by 0.04 × 10²¹ V/m² where it is small.", "The remaining notes are on the crystal's structure and ground state.", "The crystal's structure is within 0.1 Å of space group R-3m.", "The crystal's relaxation began in space group R-3m with 7 atoms in the primitive cell, and didn't keep that symmetry.", "Another structure of this formula, one from the Materials Project in space group P2_1/m, lies 27 meV per atom below the crystal.", "The lowest calculated mixture of competing phases rests on the fitted energy of Fe, with which that metal's compounds are usually off by 0.1 eV for each of its atoms, and seldom by over 0.3. Alloys and other metal-rich compounds of Fe are left out in r²SCAN+U, and one of them might lower the mixture.", "The electrons with a U may settle in several states, and this is the lowest that a search found in this cell.", "The crystal comes out as a metal with its U, which suits insulators: a U favours moments, and an order of charges or orbitals that would open a gap can be missed."]}, "run_times": {"this_property": ["r²SCAN+U single point with electric field gradients, 2 runs (14 atoms, spin-polarised): 25 s (540 k-points) and 75 s (1,152 k-points) on 16 vCPUs.", "r²SCAN+U single point (14 atoms, 576 k-points, spin-polarised): 1.9 min on 16 vCPUs (AMD EPYC).", "Together these used 56 vCPU-minutes."]}}